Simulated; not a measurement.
{"formula": "KGeWO5", "space_group": "C2/c", "property": "relaxed structure and formation energy", "method": {"name": "r²SCAN+U (U = 3 eV on W)", "program": "dft", "known_error": "On oxides and halides with a U in our tests, it missed measured formation enthalpies by 0.03 eV per atom and volumes by 1% on average. Its competing phases and elements may have used any of our builds. Put on one zero, their energies agreed within 0.13 meV per atom in nine of ten, but about one magnetic run in fifty ended in another state."}, "notes": ["A learned potential took the relaxation's first steps, and DFT finished it. No distortion of lower symmetry was looked for, except any that an order of spins or orbitals brings, so the crystal may be unstable against one.", "The values with spin–orbit coupling rest on a further run, with no atom moved and the spins started along c. All the others leave it out.", "The hull is built from a list of measured and predicted phases of these elements, in the same method. Most of those were relaxed by a learned potential and then loosely by DFT, which in a few left the potential's cell as it was.", "The energies of the metals with a U, and of O₂, F₂ and Cl₂, each have a shift that is fitted to measured formation enthalpies.", "A label such as O1 counts that element's sites, in the structure's order.", "Our list of phases has no other structure of this formula, so none was compared.", "Its gap is called direct or indirect in the zone of the magnetic cell, which is twice as large as the crystal's primitive cell and folds its bands.", "The formation energy isn't corrected for spin–orbit coupling.", "The gap in r²SCAN+U may be too narrow, but a U on Mo or W can also open a gap in a crystal that is really a metal.", "The magnetic orders were compared without spin–orbit coupling, which is strong on W, and can change which is lowest.", "r²SCAN+U can choose the wrong magnetic order, or give one to a crystal that really has none.", "A U can give moments to a compound with one d electron that really has none, as it does the metal SrVO₃, and VO₂, whose ions really pair."], "caution": "Some of these results are doubtful; see the notes after them.", "values": {"formation_energy_eV_per_atom": -2.083, "energy_above_hull_meV_per_atom": 52, "band_gap_eV": 1.19, "gap_is_direct": false, "least_direct_gap_eV": 1.24, "density_g_per_cm3": 5.73, "volume_Å3_per_atom": 13.6, "magnetic_order": "antiferromagnetic", "kind_of_order_is_decided_in_this_method": true, "net_moment_μB_per_formula_unit": 0.0, "band_gap_with_spin_orbit_eV": 1.11, "dimensions_of_bonding": 3, "is_polar": false, "nearest_neighbours_Å": {"Ge–O": 1.76, "W–O": 1.92, "K–O": 2.6}, "neighbours": {"K": "11 O (7 at 2.60 to 2.73 and 4 at 3.59 to 3.62 Å), 1 Ge at 3.34 Å and 4 W (2 at 3.55 and 2 at 3.57 Å) [4 more O at 4.03 Å]", "Ge": "4 O at 1.76 Å [GeO₄ tetrahedron, angles 103 to 111°]", "W": "6 O (2 at 1.92, 2 at 2.00 and 2 at 2.01 Å) [WO₆ octahedron, angles 86 to 94°]", "O1": "2 W at 1.92 Å (153° apart) and 1 K at 2.60 Å", "O2": "1 Ge at 1.76 Å, 1 W at 2.01 Å (Ge–O–W 129°) and 2 K at 2.62 and 2.73 Å", "O3": "1 Ge at 1.76 Å, 1 W at 2.00 Å (Ge–O–W 152°) and 3 K (1 at 2.64, 1 at 3.59 and 1 at 3.62 Å)"}, "shortest_distances_of_other_pairs_Å": {"Ge–W": 3.41, "W–W": 3.73}, "lowest_mixture_of_other_formulas": [{"formula": "K4Ge9O20", "space_group": "I4_1/a", "share_of_atoms": 0.378, "formation_energy_eV_per_atom": -2.013, "structure_is_from": "the Materials Project"}, {"formula": "K9W20O60", "space_group": "I4/m", "share_of_atoms": 0.371, "formation_energy_eV_per_atom": -2.27, "structure_is_from": "the Materials Project"}, {"formula": "K2W2O7", "space_group": "P2_1/c", "share_of_atoms": 0.229, "formation_energy_eV_per_atom": -2.32, "structure_is_from": "the Materials Project"}, {"formula": "Ge", "share_of_atoms": 0.022}], "energy_above_that_mixture_meV_per_atom": 52}, "structure": {"cell": {"a": 6.985, "b": 9.245, "c": 7.452, "beta": 115.26}, "sites": [["K", "4e", 0, 0.33, 0.25], ["Ge", "4e", 0, 0.6914, 0.25], ["W", "4a", 0, 0, 0], ["O", "4e", 0, 0.0484, 0.25], ["O", "8f", 0.0879, 0.2008, 0.6054], ["O", "8f", 0.2037, 0.4266, 0.8985]], "relaxed_in": "r²SCAN+U (U = 3 eV on W)", "before_relaxation": {"source": "a calculated one from the Alexandria database", "space_group": "C2/c", "cell": {"a": 7.127, "b": 9.377, "c": 7.586, "beta": 115.7}, "sites": [["K", "4e", 0, 0.3299, 0.25], ["Ge", "4e", 0, 0.6909, 0.25], ["W", "4a", 0, 0, 0], ["O", "4e", 0, 0.0506, 0.25], ["O", "8f", 0.0877, 0.2015, 0.6068], ["O", "8f", 0.2021, 0.4281, 0.8964]]}}, "notes_on_the_results": {"notes": ["Through its 4 O, Ge shares corners with 4 W. Through its 6 O, W shares corners with 4 Ge and 2 W (W–O–W 153°). That count leaves out K.", "The formation energy is relative to bcc K, diamond Ge, W's fitted energy and O₂'s fitted energy.", "Occupations of the d shells' natural orbitals, out of 1 for each spin, with U = 3 eV on W: W, majority 0.95, 0.37, 0.36, 0.31, 0.28 and minority 0.35, 0.34, 0.26, 0.25, 0.20.", "The electrons with a U may settle in several states, and this is the lowest that a search found in this cell."]}, "run_times": {"relaxation_and_ground_state": ["The learned potential PET-MAD, first guess at the structure, which DFT may not use (16 atoms): 19 s on 4 vCPUs (AMD EPYC).", "r²SCAN+U single point, 5 runs: from 23 s to 33 s (both of those: 32 atoms, 12 k-points, spin-polarised, light settings) on 4 vCPUs (Intel Xeon), summing to 2.2 min.", "r²SCAN+U single point, 18 runs (spin-polarised): from 6 s (16 atoms, 96 k-points, light settings) to 32 s (32 atoms, 90 k-points) on 16 vCPUs, summing to 5.3 min.", "r²SCAN+U search for the lowest filling of the orbitals, 2 runs (spin-polarised, light settings): 36 s (32 atoms, 8 k-points) and 3.1 min (16 atoms, 18 k-points) on 4 vCPUs (Intel Xeon).", "r²SCAN+U relaxation, 2 runs (spin-polarised): 18 s (16 atoms, 100 k-points, 6 steps) and 40 s (32 atoms, 24 k-points, 7 steps) on 16 vCPUs (Intel Xeon).", "r²SCAN+U single point with band energies, 3 runs (32 atoms, spin-polarised): from 20 s (16 k-points, bands at 13 k-points) to 73 s (90 k-points, bands at 71 k-points) on 16 vCPUs (Intel Xeon), summing to 2.0 min.", "r²SCAN+U+SOC single point with band energies (32 atoms, 16 k-points, bands at 13 k-points): 1.7 min on 16 vCPUs (Intel Xeon).", "Together these used 3.1 vCPU-hours."]}}